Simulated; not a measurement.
{"title": "The residual resistivity of RuAl (CsCl type) with vacancies on sites of Al, 11.8 for each 100 of all its sites, which is 24% of its Al sites", "composition, at.%": {"Ru": 56.7, "Al": 43.3}, "the perfect crystal": "RuAl (CsCl type), Pm-3m (221)", "series": ["The residual resistivity of RuAl (CsCl type) with vacancies on sites of Al", "The residual resistivity of RuAl (CsCl type) with defects, about 12 for each 100 of all the crystal's sites", "The residual resistivity of aluminides with vacancies on sites of Al, about 12 for each 100 of all the crystal's sites"], "method": "The Kubo–Greenwood formula, summed by our own script on the levels and velocities of plane-wave PAW DFT in VASP 6.6.1, in PBEsol, r²SCAN and LDA, all on structures that PBEsol relaxed at 400 eV on 2×2×2 k-points. Each method has one self-consistent run on each cell, on 8 other inequivalent k-points, at 400 eV, with a Gaussian smearing of 0.1 eV and the PBE PAW datasets Al and Ru. The moments are collinear and began parallel, but were free to turn over, and no other magnetic order was tried. Each spin's resistivity is fitted alone, and the two are combined in parallel, as if no spin flipped. PBEsol comes first, since r²SCAN tends to overestimate metals' moments. Since weak moments are easily lost, each run's charge first settled without spin, and moments of 1.2 μB on each Ru then had 20 steps of plain mixing, before Pulay's. The atoms' relaxation had no spin. The perfect crystal was run without spin. A periodic cell conducts perfectly by itself, so each one's conductivity, as a mean over directions, was summed with an added scattering rate η of 0.1 to 0.5 eV (a Lorentzian's half width), and fitted to 1/(ρ + aη) + cη. The result is the cells' mean ρ, and the extrapolation is our own. The atoms are at rest, so it leaves out phonons, as well as grain boundaries, surfaces, spin–orbit coupling and localisation beyond the cell.", "structures found by": "Three supercells of different shapes each had 106 Ru and 106 Al sites. In each, 25 random Al atoms were taken out. Each cell was shaken and relaxed on the learned potential PET-MAD, and PBEsol then relaxed its atoms and its cell. The disorder is frozen in, and wasn't annealed. We didn't calculate whether the crystal would hold so much, or would hold it in this form, so a real film may instead have other defects, clusters or a second phase.", "our tests": "We compared about 680 of our results with about 3 defects for each 100 sites, in PBEsol, with the dilute limit by another method and program, which they needn't match exactly. In hosts with ample carriers, about 530 defects with no spin gave a median of 0.99 times that limit, with four fifths between 0.78 and 1.22 times, and all between 0.3 and 2.5. Another 70 weak scatterers, whose limit is under 5 µΩ·cm, gave 0.8 to 2.3 times, and 34 that were run with spin 0.2 to 1.9. In semimetals and other hosts with few carriers, 46 gave 0.1 to 3.3 times. That leaves out the cases that we call unresolved and ten whose guests lay in another place, and no larger amount was compared. The functionals share these errors, so their spread is no bound on them.", "lab check": "This method narrowly passed its lab check on crystals. r²SCAN (or PBEsol, for three with moments) was off by a factor of 1.32 on average, where our limit for passing is 1.35, against the measured residual resistivities of 21 crystals with 2 to 26% of vacancies or solutes. It gave 0.6 to 1.3 times the measured value, but 3.5 times for one nitride whose perfect crystal is unstable. It put in the right order all ten pairs that differ only in amount, and whose measured values differ by over 20%. None had interstitials or exchanged atoms, and none was of NiAl, TiN, Ru, Mo, Rh or Ir.", "doubts": ["Its moments began parallel, and its electrons' spins never flip. Unaligned moments or spin–orbit coupling could raise the value. r²SCAN tends to overestimate metals' moments.", "Some of these results are doubtful; see the notes after them."], "results": {"PBEsol": {"the residual resistivity, in µΩ·cm": 75.5, "the same from each cell alone, µΩ·cm": [77.6, 76.3, 72.6], "the same from η of 0.2 to 0.6 eV, µΩ·cm": 75.7, "the same for each spin alone, along the starting moments and against them, as a mean over the cells with spin, µΩ·cm": [150, 150], "the same for the perfect crystal, which should give zero, µΩ·cm": 0.2, "states at the Fermi level, per eV and atom": 0.87, "the perfect crystal's states there": 0.81, "mean and largest size of an atom's moment, μB": [0.0, 0.01], "each cell's net moment and the sum of its atoms' moments' sizes, μB": [[0.0, 0.0], [0.0, 0.0], [0.0, 0.0]]}, "r²SCAN": {"the residual resistivity, in µΩ·cm": 83.6, "the same from each cell alone, µΩ·cm": [85.2, 84.1, 81.4], "the same from η of 0.2 to 0.6 eV, µΩ·cm": 83.6, "the same for each spin alone, along the starting moments and against them, as a mean over the cells with spin, µΩ·cm": [160, 170], "the same for the perfect crystal, which should give zero, µΩ·cm": 0.2, "states at the Fermi level, per eV and atom": 0.78, "the perfect crystal's states there": 0.78, "mean and largest size of an atom's moment, μB": [0.06, 0.82], "each cell's net moment and the sum of its atoms' moments' sizes, μB": [[8.3, 10.6], [7.9, 9.4], [10.3, 14.0]]}, "LDA": {"the residual resistivity, in µΩ·cm": 74.7, "the same from each cell alone, µΩ·cm": [77.1, 75.6, 71.6], "the same from η of 0.2 to 0.6 eV, µΩ·cm": 74.9, "the same for each spin alone, along the starting moments and against them, as a mean over the cells with spin, µΩ·cm": [150, 150], "the same for the perfect crystal, which should give zero, µΩ·cm": 0.2, "states at the Fermi level, per eV and atom": 0.87, "the perfect crystal's states there": 0.81, "mean and largest size of an atom's moment, μB": [0.0, 0.0], "each cell's net moment and the sum of its atoms' moments' sizes, μB": [[0.0, 0.0], [0.0, 0.0], [0.0, 0.0]]}}, "the methods' range, as % of their mean": 11, "the resistivity over the number of defects for each 100 of all the sites, µΩ·cm": {"PBEsol": 6.4, "r²SCAN": 7.1, "LDA": 6.3}, "the relaxed cells, in PBEsol": {"density, g/cm³": 8.14, "the perfect crystal's density, g/cm³": 8.06, "swelling over the perfect crystal with as many sites, % by volume (unsure by 0.5 points or more)": -5.9, "the largest principal strain of any cell against the perfect crystal, at equal volumes, % (unsure by up to 2 points)": 0.8, "rms move of the atoms from their sites, Å": 0.27, "shortest and typical distance from an atom of the first element to the nearest of the second, Å": {"Al–Al": [2.66, 2.8], "Al–Ru": [2.4, 2.5], "Ru–Ru": [2.26, 2.64]}}, "the first cell": {"vectors, Å": [[-0.046, -11.614, 5.834], [2.844, -5.812, -11.7], [14.637, 2.995, 2.985]], "atoms, Å": [["Al", 4.06, -10.23, -7.12], ["Al", 4.2, -16.01, -4.59], ["Al", 4.14, -13.18, -4.44], ["Al", 4.35, -10.16, -1.35], ["Al", 4.34, -10.11, 1.5], ["Al", 4.5, -10.34, 4.41], ["Al", 4.51, -6.83, -4.71], ["Al", 4.27, -7.32, -1.42], ["Al", 4.38, -7.23, 1.54], ["Al", 4.31, -7.17, 4.44], ["Al", 4.61, -4.64, -6.6], ["Al", 4.3, -4.2, 1.59], ["Al", 7.21, -10.16, -7.24], ["Al", 4.46, -2.13, -4.82], ["Al", 4.25, -1.5, 1.74], ["Al", 7.19, -15.94, -4.36], ["Al", 7.21, -13.06, -4.39], ["Al", 7.08, -13.03, -1.46], ["Al", 7.2, -10.15, -4.3], ["Al", 7.23, -10.22, -1.46], ["Al", 7.28, -10.05, 1.5], ["Al", 6.92, -7.03, -7.1], ["Al", 7.1, -7.09, -1.5], ["Al", 7.27, -7.15, 1.41], ["Al", 7.35, -7.03, 4.41], ["Al", 7.21, -4.19, -7.2], ["Al", 7.26, -4.08, -1.49], ["Al", 7.19, -4.3, 1.37], ["Al", 7.33, -1.35, -1.56], ["Al", 10.19, -7.17, -7.16], ["Al", 10.06, -4.33, -10.05], ["Al", 10.2, -13.03, -1.55], ["Al", 9.89, -9.92, -4.38], ["Al", 10.18, -9.9, 1.49], ["Al", 10.12, -10.05, 4.41], ["Al", 10.16, -7.18, -4.35], ["Al", 10.18, -7.14, -1.49], ["Al", 10.13, -7.12, 1.47], ["Al", 10.19, -7.07, 4.5], ["Al", 13.11, -12.96, -4.39], ["Al", 10.16, -4.24, -7.29], ["Al", 10.24, -4.28, -4.4], ["Al", 10.19, -4.14, -1.41], ["Al", 10.23, -4.21, 1.45], ["Al", 10.36, -4.15, 4.32], ["Al", 10.24, -1.29, -1.34], ["Al", 10.1, -1.31, 1.42], ["Al", 13.06, -7.26, -7.31], ["Al", 10.22, 1.52, 1.52], ["Al", 13.06, -12.89, -1.54], ["Al", 13.11, -10.14, -1.43], ["Al", 13.08, -10.03, 1.43], ["Al", 13.16, -10.1, 4.25], ["Al", 12.97, -7.27, -4.3], ["Al", 13.19, -7.21, -1.54], ["Al", 13.24, -7.14, 1.37], ["Al", 13.16, -7.14, 4.43], ["Al", 13.13, -7.31, 7.25], ["Al", 13.16, -4.32, -7.31], ["Al", 13.08, -4.3, -4.4], ["Al", 13.2, -4.17, -1.52], ["Al", 13.33, -4.23, 1.32], ["Al", 13.17, -4.34, 4.41], ["Al", 12.9, -1.21, -4.52], ["Al", 13.07, -1.34, -1.54], ["Al", 16.01, -4.18, -7.16], ["Al", 16.1, -13.04, -1.31], ["Al", 1.57, -12.96, -1.65], ["Al", 1.38, -13.15, 1.4], ["Al", 15.96, -7.21, -1.68], ["Al", 1.49, -10.16, -1.54], ["Al", 1.48, -10.31, 1.5], ["Al", 1.5, -10.31, 4.33], ["Al", 16.08, -4.24, -4.38], ["Al", 1.45, -7.18, -1.57], ["Al", 1.34, -7.17, 1.49], ["Al", 4.31, -13.06, -7.34], ["Al", 1.46, -4.41, -1.38], ["Al", 1.47, -4.29, 1.4], ["Al", 1.52, -1.55, -1.49], ["Al", 4.23, -7.38, -10.29], ["Ru", 17.14, -8.49, -5.66], ["Ru", 14.62, 2.89, 2.94], ["Ru", 2.55, -14.42, -5.96], ["Ru", 3.03, -14.8, -2.51], ["Ru", 2.41, -11.95, -6.04], ["Ru", 3.01, -11.35, -3.18], ["Ru", 3.04, -11.78, -0.03], ["Ru", 3.16, -11.96, 2.9], ["Ru", 2.61, -8.98, -8.84], ["Ru", 2.9, -8.46, -5.73], ["Ru", 3.04, -8.77, -3.36], ["Ru", 2.84, -8.7, 0.04], ["Ru", 2.91, -8.75, 2.96], ["Ru", 3.08, -5.8, -8.54], ["Ru", 2.29, -5.69, -5.4], ["Ru", 3.09, -5.67, -2.99], ["Ru", 2.91, -5.78, 0.02], ["Ru", 2.81, -5.72, 2.96], ["Ru", 2.48, -3.42, -5.93], ["Ru", 2.75, -3.28, -3.17], ["Ru", 3.35, -2.93, -0.44], ["Ru", 3.02, -0.14, 0.0], ["Ru", 5.74, -14.56, -5.86], ["Ru", 5.5, -14.56, -2.84], ["Ru", 5.63, -11.54, -5.7], ["Ru", 5.58, -11.65, -2.92], ["Ru", 5.84, -11.69, 0.2], ["Ru", 5.74, -12.01, 2.6], ["Ru", 5.5, -8.64, -8.51], ["Ru", 5.63, -8.77, -5.8], ["Ru", 5.63, -8.68, -3.0], ["Ru", 5.82, -8.67, 0.0], ["Ru", 5.89, -8.68, 3.06], ["Ru", 5.99, -8.71, 5.76], ["Ru", 5.61, -5.7, -8.73], ["Ru", 6.99, -6.94, -4.39], ["Ru", 5.42, -5.35, -2.74], ["Ru", 5.65, -5.61, -0.1], ["Ru", 5.82, -5.7, 2.95], ["Ru", 6.88, -4.32, -4.5], ["Ru", 5.04, -2.78, -2.33], ["Ru", 5.81, -2.53, 0.07], ["Ru", 5.99, -2.86, 3.11], ["Ru", 5.97, -0.19, 0.23], ["Ru", 8.6, -14.41, -2.88], ["Ru", 8.74, -11.59, -5.78], ["Ru", 8.79, -11.57, -2.89], ["Ru", 8.79, -11.83, 0.27], ["Ru", 8.79, -11.78, 2.63], ["Ru", 8.54, -8.53, -5.86], ["Ru", 8.54, -8.51, -2.9], ["Ru", 8.76, -8.68, -0.14], ["Ru", 8.67, -8.6, 3.01], ["Ru", 8.55, -8.6, 5.96], ["Ru", 8.61, -5.81, -8.62], ["Ru", 8.66, -5.65, -5.77], ["Ru", 8.6, -5.6, -2.97], ["Ru", 8.7, -5.68, -0.07], ["Ru", 8.72, -5.57, 2.97], ["Ru", 8.69, -2.65, -5.64], ["Ru", 8.7, -2.71, -3.16], ["Ru", 8.67, -2.73, 0.05], ["Ru", 8.51, -2.82, 2.9], ["Ru", 8.57, 0.22, -0.06], ["Ru", 11.6, -14.4, -3.01], ["Ru", 11.51, -11.33, -5.64], ["Ru", 11.49, -11.39, -3.14], ["Ru", 11.36, -11.39, -0.12], ["Ru", 11.54, -11.48, 2.9], ["Ru", 11.62, -8.83, -5.82], ["Ru", 11.54, -8.82, -2.86], ["Ru", 11.66, -8.56, -0.05], ["Ru", 11.66, -8.52, 2.95], ["Ru", 11.65, -8.7, 5.84], ["Ru", 11.6, -5.78, -8.75], ["Ru", 11.67, -5.75, -5.85], ["Ru", 11.63, -5.7, -2.89], ["Ru", 11.72, -5.68, -0.02], ["Ru", 11.71, -5.67, 2.89], ["Ru", 11.68, -5.56, 6.01], ["Ru", 11.63, -2.8, -5.87], ["Ru", 11.58, -2.75, -2.96], ["Ru", 11.76, -2.71, 0.1], ["Ru", 11.96, -2.56, 2.83], ["Ru", 11.95, 0.17, 0.25], ["Ru", 11.93, -0.07, 2.83], ["Ru", 14.55, -14.46, -2.91], ["Ru", 14.74, -11.36, -2.98], ["Ru", 14.66, -11.51, 0.05], ["Ru", 14.66, -11.69, 2.72], ["Ru", 14.79, -8.52, -5.64], ["Ru", 14.68, -9.01, -3.3], ["Ru", 14.69, -8.67, -0.11], ["Ru", 14.65, -8.65, 2.88], ["Ru", 14.58, -8.78, 5.88], ["Ru", 14.74, -6.0, -5.79], ["Ru", 14.61, -5.73, -3.07], ["Ru", 14.77, -5.64, -0.15], ["Ru", 14.67, -5.69, 2.93], ["Ru", 14.6, -5.74, 5.97], ["Ru", 14.52, -2.72, -5.74], ["Ru", 14.58, -2.63, -3.11], ["Ru", 15.02, -2.51, -0.41], ["Ru", 14.42, -2.63, 3.01], ["Ru", 14.32, 0.0, 0.35], ["Ru", 14.25, 0.02, 2.77]]}, "notes_on_the_results": {"doubts": ["These vacancies began as plain ones. In our other runs a lone one on some or all of those sites is only metastable, as it's lower once an atom of the other element has moved into it. We didn't calculate that form's resistivity."]}, "run_times": ["relaxations with the learned potential PET-MAD, and not DFT, 4 runs (187 to 212 atoms): 30 to 144 s each on 4 vCPUs (AMD EPYC).", "PBEsol relaxation, in VASP, 5 runs (187 to 212 atoms): 497 to 8,878 s each on 32 vCPUs (AMD EPYC, Intel Xeon).", "r²SCAN single point with optical matrix elements, in VASP, 6 runs (187 to 212 atoms): 1,900 to 12,376 s each on 32 vCPUs (AMD EPYC, Intel Xeon).", "PBEsol single point with optical matrix elements, in VASP, 6 runs (187 to 212 atoms): 965 to 5,291 s each on 32 vCPUs (AMD EPYC, Intel Xeon).", "LDA single point with optical matrix elements, in VASP, 6 runs (187 to 212 atoms): 1,950 to 4,706 s each on 32 vCPUs (AMD EPYC, Intel Xeon)."]}